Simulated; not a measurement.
{"series": "HfBr*, on the clean faces of conductors", "what_changes": "the face", "about": "These values are gathered from the members' own records, and the series may have further members that aren't given here. A pair of members is compared in the methods that have both. The methods disagree on it if two put it in opposite orders, each by more than any stated margin, and it's otherwise too close to tell if one is within that margin. Signs are counted likewise. A percentage is null where the mean size is within the margin. Agreement between methods doesn't show that they're right.", "quantities": [{"quantity": "the energy of Hf(solid) + HBr(g) → HfBr* + 0.5 H2(g), in eV", "methods_and_checks": ["Plane-wave PAW DFT. rev-vdW-DF2 made the structures and vibrations, from starts that learned potentials proposed, and r²SCAN+rVV10, optB88-vdW and RPBE are single points on those structures. optB88-vdW is close kin to rev-vdW-DF2, so their agreement shows little, and RPBE has no dispersion, so it binds large fragments too weakly. A star marks what is adsorbed. Each fragment is alone in its cell on a clean face, where a film that grows is crowded and rough. Energies are electronic, with no zero-point energy unless they say so. Against 9 binding energies of H, O and small molecules on Ru, Rh and Ir, derived from measurements, the mean absolute error was 0.33 eV (29% of the mean size) in rev-vdW-DF2, 0.49 (43%) in r²SCAN+rVV10, 0.33 (29%) in optB88-vdW and 0.29 (25%) in RPBE. In rev-vdW-DF2, all of them were too strong. RPBE's error is mostly that of NH₃ and two alkanes, which it binds too weakly or not at all. In rev-vdW-DF2, 7 differences between them of over 0.2 eV (0.61 on average) were 25% off, and 100% had the right sign. So rev-vdW-DF2 missed our pass mark (0.2 eV and 25%, with differences under 50% off and 85% right in sign). Trends between faces are barely tested. No measured case had a halogen, a precursor or a large ligand, or was on Mo or a compound. In all 26 whole reactions that were checked against tabulated enthalpies (of metal halides, carbonyls and RuO₄), all four methods put the way from the gaseous precursor to the film too far uphill, by a mean 1.6 to 1.9 eV a molecule (47% to 57% of the mean size). Their spread doesn't show this error, and how it's shared among the steps is unknown."], "members": [{"member": "HfN(100)", "rev-vdW-DF2": -0.84, "r²SCAN+rVV10": -1.16, "optB88-vdW": -1.04, "RPBE": -0.37}, {"member": "HfSi(210)", "rev-vdW-DF2": -1.33, "r²SCAN+rVV10": -1.34, "optB88-vdW": -1.38, "RPBE": -0.94}], "agreement": {"margin": 0.05, "all methods but RPBE": {"on_each_member's_sign": {"agree": 2, "disagree": 0}, "on_each_pair's_order": {"agree": 1, "disagree": 0}}, "all methods": {"on_each_member's_sign": {"agree": 2, "disagree": 0}, "on_each_pair's_order": {"agree": 1, "disagree": 0}}, "r²SCAN+rVV10 against rev-vdW-DF2": {"on_each_member's_sign": {"agree": 2, "disagree": 0}, "on_each_pair's_order": {"agree": 1, "disagree": 0}, "mean_difference": -0.165, "mean_absolute_difference_as_percent_of_the_mean_size": 15.2, "mean_absolute_difference_in_changes_between_members_as_percent_of_their_mean_size": 63.3}, "optB88-vdW against rev-vdW-DF2": {"on_each_member's_sign": {"agree": 2, "disagree": 0}, "on_each_pair's_order": {"agree": 1, "disagree": 0}, "mean_difference": -0.125, "mean_absolute_difference_as_percent_of_the_mean_size": 11.5, "mean_absolute_difference_in_changes_between_members_as_percent_of_their_mean_size": 30.6}, "RPBE against rev-vdW-DF2": {"on_each_member's_sign": {"agree": 2, "disagree": 0}, "on_each_pair's_order": {"agree": 1, "disagree": 0}, "mean_difference": 0.43, "mean_absolute_difference_as_percent_of_the_mean_size": 39.6, "mean_absolute_difference_in_changes_between_members_as_percent_of_their_mean_size": 16.3}}}]}